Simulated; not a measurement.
{"formula": "SrNi4GeP2", "space_group": "P4/mmm", "property": "electric field gradients and quadrupole couplings", "method": {"name": "r²SCAN", "program": "our DFT code", "known_error": "In our tests on 74 crystals, 83 quadrupole couplings of various elements lay typically 10% from the measured ones, and within 25% four times in five, though small ones can be far off."}, "notes": ["The gradients are for atoms at rest. Vzz is the tensor's principal value of largest size. A coupling is the size of eQVzz/h, for the isotope's tabulated quadrupole moment Q (Stone, IAEA, INDC(NDS)-0833, 2021).", "The gradient at Ni is less sure than the known error says. In our repeats of gradients over 0.3 × 10²¹ V/m² that passed our other checks, our DFT code's and VASP's sizes differed by over a quarter at 17 of 48 sites of Ni and 12 of 44 of Ir, against 4% of all others."], "caution": "Some of these results are doubtful; see the notes after them.", "structure": {"cell": {"a": 3.771, "c": 8.749}, "sites": [["Sr", "1a", 0, 0, 0], ["Ni", "4i", 0, 0.5, 0.3349], ["Ge", "1b", 0, 0, 0.5], ["P", "2h", 0.5, 0.5, 0.2047]], "relaxed_in": "r²SCAN", "starting_structure": "a calculated one from the Alexandria database"}, "values": {"sites": {"Sr": {"Vzz_1e21_V_per_m2": -2.96, "asymmetry": 0.0, "isotope": "87Sr", "quadrupole_coupling_size_MHz": 21.8, "highest_NQR_line_MHz": 3.64}, "Ni": {"Vzz_1e21_V_per_m2": 0.88, "asymmetry": 0.62, "isotope": "61Ni", "quadrupole_coupling_size_MHz": 3.45, "highest_NQR_line_MHz": 1.83}, "Ge": {"Vzz_1e21_V_per_m2": 0.28, "asymmetry": 0.0, "Vzz_axis": "along c", "isotope": "73Ge", "quadrupole_coupling_size_MHz": 1.32, "highest_NQR_line_MHz": 0.219}, "P": {"Vzz_1e21_V_per_m2": -1.46, "asymmetry": 0.0}}}, "ground_state": {"method": "r²SCAN", "program": "our DFT code", "energy_above_hull_meV_per_atom": 78, "magnetic_order": "none"}, "notes_on_the_results": {"notes": ["By Löwdin's projections, Ge's p orbital along the axis of Vzz holds 1.06 electrons, and the two across it 1.07 each on average. These counts move charge from anions to cations, so they compare only between sites with like neighbours, and to about 0.03 electron. In our tests an imbalance of under 0.2 electron followed the gradient poorly.", "At Sr, Ni and P, a coarser mesh of k-points may change the gradient by up to a quarter, or by 0.04 × 10²¹ V/m² where it is small."]}, "run_times": {"this_property": ["Our DFT code, r²SCAN single point with electric field gradients (8 atoms, 3,240 k-points): 18 s on 16 vCPUs (AMD EPYC).", "Our DFT code, r²SCAN single point with electric field gradients (8 atoms, 1,440 k-points): 20 s on 4 vCPUs (AMD EPYC).", "Our DFT code, r²SCAN single point (8 atoms, 726 k-points): 25 s on 4 vCPUs (AMD EPYC).", "Together these used 7.8 vCPU-minutes."]}}